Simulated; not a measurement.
{"series": "The step along [011] on Pt(100)", "what_changes": "the terraces' width", "about": "These values are gathered from the members' own records, and the series may have further members that aren't given here. A pair of members is compared in the methods that have both. The methods disagree on it if two put it in opposite orders, each by more than any stated margin, and it's otherwise too close to tell if one is within that margin. Signs are counted likewise. A percentage is null where the mean size is within the margin. Agreement between methods doesn't show that they're right.", "quantities": [{"quantity": "the step's energy, in meV/Å", "methods_and_checks": ["Single points in VASP on PBEsol's structures, each stretched to the method's own bulk lattice, at 0 K and with no reconstruction. The slabs are about 18 Å thick, with 0.3 eV of smearing. The method missed our check against 13 measured step energies: r²SCAN+rVV10 was within 20% on Cu, Ag, Pt and Pb, but far off on TiN(111) and Nb(110). Its dipoles were 28% and 76% under two measured ones."], "members": [{"member": "4.2 Å, on (3 -1 1)", "note": "The thinner slab moves PBEsol's dipole of 0.047 debye by 0.014, so the dipoles are only rough.", "r²SCAN+rVV10": 49.9, "PBEsol": 48.2, "RPBE": 25.5, "LDA": 53.5}, {"member": "6.9 Å, on (5 -1 1)", "note": "A numerical check moves PBEsol's 54 meV by 10 meV, so the values may be off by about as much.", "r²SCAN+rVV10": 17.3, "PBEsol": 19.5, "RPBE": -0.7, "LDA": 23.9}, {"member": "9.7 Å, on (7 -1 1)", "note": "A numerical check moves PBEsol's 38 meV by 6 meV, so the values may be off by about as much. The energy is negative in RPBE, by which the unreconstructed terrace may be unstable against forming steps.", "r²SCAN+rVV10": 11.6, "PBEsol": 13.8, "RPBE": -5.2, "LDA": 17.5}, {"member": "15.2 Å, on (11 -1 1)", "note": "A numerical check moves PBEsol's 39 meV by 7 meV, so the values may be off by about as much. The energy is negative in RPBE, by which the unreconstructed terrace may be unstable against forming steps.", "r²SCAN+rVV10": 13.1, "PBEsol": 13.9, "RPBE": -4.8, "LDA": 17.6}], "agreement": {"margin": 3.0, "all methods": {"on_each_member's_sign": {"agree": 1, "disagree": 2, "too_close_to_tell": 1}, "on_each_pair's_order": {"agree": 5, "disagree": 0, "too_close_to_tell": 1}}, "PBEsol against r²SCAN+rVV10": {"on_each_member's_sign": {"agree": 4, "disagree": 0}, "on_each_pair's_order": {"agree": 5, "disagree": 0, "too_close_to_tell": 1}, "mean_difference": 0.875, "mean_absolute_difference_as_percent_of_the_mean_size": 7.5, "mean_absolute_difference_in_changes_between_members_as_percent_of_their_mean_size": 11.0}, "RPBE against r²SCAN+rVV10": {"on_each_member's_sign": {"agree": 1, "disagree": 2, "too_close_to_tell": 1}, "on_each_pair's_order": {"agree": 5, "disagree": 0, "too_close_to_tell": 1}, "mean_difference": -19.3, "mean_absolute_difference_as_percent_of_the_mean_size": 83.9, "mean_absolute_difference_in_changes_between_members_as_percent_of_their_mean_size": 19.2}, "LDA against r²SCAN+rVV10": {"on_each_member's_sign": {"agree": 4, "disagree": 0}, "on_each_pair's_order": {"agree": 5, "disagree": 0, "too_close_to_tell": 1}, "mean_difference": 5.15, "mean_absolute_difference_as_percent_of_the_mean_size": 22.4, "mean_absolute_difference_in_changes_between_members_as_percent_of_their_mean_size": 8.7}}}, {"quantity": "the step's dipole, in debye for each period", "methods_and_checks": ["Single points in VASP on PBEsol's structures, each stretched to the method's own bulk lattice, at 0 K and with no reconstruction. The slabs are about 18 Å thick, with 0.3 eV of smearing. The method missed our check against 13 measured step energies: r²SCAN+rVV10 was within 20% on Cu, Ag, Pt and Pb, but far off on TiN(111) and Nb(110). Its dipoles were 28% and 76% under two measured ones."], "members": [{"member": "4.2 Å, on (3 -1 1)", "note": "The thinner slab moves PBEsol's dipole of 0.047 debye by 0.014, so the dipoles are only rough.", "r²SCAN+rVV10": 0.05, "PBEsol": 0.047, "RPBE": 0.04, "LDA": 0.047}, {"member": "6.9 Å, on (5 -1 1)", "note": "A numerical check moves PBEsol's 54 meV by 10 meV, so the values may be off by about as much.", "r²SCAN+rVV10": 0.068, "PBEsol": 0.06, "RPBE": 0.052, "LDA": 0.06}, {"member": "9.7 Å, on (7 -1 1)", "note": "A numerical check moves PBEsol's 38 meV by 6 meV, so the values may be off by about as much. The energy is negative in RPBE, by which the unreconstructed terrace may be unstable against forming steps.", "r²SCAN+rVV10": 0.063, "PBEsol": 0.056, "RPBE": 0.047, "LDA": 0.06}, {"member": "15.2 Å, on (11 -1 1)", "note": "A numerical check moves PBEsol's 39 meV by 7 meV, so the values may be off by about as much. The energy is negative in RPBE, by which the unreconstructed terrace may be unstable against forming steps.", "r²SCAN+rVV10": 0.065, "PBEsol": 0.057, "RPBE": 0.047, "LDA": 0.057}], "agreement": {"margin": 0.02, "all methods": {"on_each_member's_sign": {"agree": 4, "disagree": 0}, "on_each_pair's_order": {"agree": 0, "disagree": 0, "too_close_to_tell": 6}}, "PBEsol against r²SCAN+rVV10": {"on_each_member's_sign": {"agree": 4, "disagree": 0}, "on_each_pair's_order": {"agree": 0, "disagree": 0, "too_close_to_tell": 6}, "mean_difference": -0.0065, "mean_absolute_difference_as_percent_of_the_mean_size": 10.6, "mean_absolute_difference_in_changes_between_members_as_percent_of_their_mean_size": null}, "RPBE against r²SCAN+rVV10": {"on_each_member's_sign": {"agree": 4, "disagree": 0}, "on_each_pair's_order": {"agree": 0, "disagree": 0, "too_close_to_tell": 6}, "mean_difference": -0.015, "mean_absolute_difference_as_percent_of_the_mean_size": 24.4, "mean_absolute_difference_in_changes_between_members_as_percent_of_their_mean_size": null}, "LDA against r²SCAN+rVV10": {"on_each_member's_sign": {"agree": 4, "disagree": 0}, "on_each_pair's_order": {"agree": 0, "disagree": 0, "too_close_to_tell": 6}, "mean_difference": -0.0055, "mean_absolute_difference_as_percent_of_the_mean_size": 8.9, "mean_absolute_difference_in_changes_between_members_as_percent_of_their_mean_size": null}}}]}